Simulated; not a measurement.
{"property": "how strain changes a point defect's energies", "host": "fcc Ag", "formula": "Ag", "defect": "Mg on a site of Ag", "symbol": "Mg_Ag", "method": "Plane-wave PAW DFT, in a supercell of 108 sites with 6×6×6 k-points, Methfessel–Paxton smearing of 0.2 eV and the defect's own symmetry, at 0 K and without vibrations, dispersion or spin–orbit coupling. It started on that site and was rattled and relaxed, and no other site was searched. PBEsol relaxed the atoms to 0.005 eV/Å without strain, and to 0.01 at each strain of the series. r²SCAN and RPBE each moved the atoms again, without strain. Each method has its own lattice and elastic constants, and its cutoff's middle is 390 eV in PBEsol, 450 eV in r²SCAN and 390 eV in RPBE. Each relaxed cell was searched for lower electronic states of that symmetry. A strained one starts from the unstrained structure and magnetic order, so another form may come lower under strain. Dipoles come from the stress less the perfect supercell's, averaged over the defect's own symmetry.", "known_error": "On about 4×4×4 k-points the main method (PBEsol, or RPBE in Fe, Co and Ni) missed 63 measured volumes of solutes and vacancies in elemental metals by just over 25% of their mean size on average, with every clear sign right, which narrowly fails a mark that was set beforehand. It was worst in iron and for both vacancies that were checked, whose contractions came out about twice the measured ones. No compound was checked. The series' departures from straight lines depend on the k-mesh, and are unsure.", "definitions": "Strain and stress are positive in tension. The conventional cell's a lies along x and its b in the plane of x and y, and tensors are listed as xx, yy, zz, yz, xz and xy. The elastic dipole is minus the formation energy's slope in the strain, with the atoms' chemical potentials fixed. The relaxation volume is that energy's slope in the pressure, where 1 Å³ is 6.24 meV/GPa. It's the crystal's change of volume at a fixed number of sites. An atom's listed neighbours are only its nearest, and may leave out bonds that are over about a tenth longer. Under biaxial strain the crystal is a film on the named plane with a free face, and under uniaxial stress a bar along the named direction with free sides, both by linear elasticity.", "notes": ["In this host even 6×6×6 k-points leave a solute's relaxation volume somewhat uncertain. "], "host_crystal": {"space_group": "Fm-3m", "a_b_c_Å": {"PBEsol": [4.054, 4.054, 4.054], "r²SCAN": [4.105, 4.105, 4.105], "RPBE": [4.211, 4.211, 4.211]}, "volume_per_atom_Å3": {"PBEsol": 16.65, "r²SCAN": 17.29, "RPBE": 18.67}, "bulk_modulus_GPa": {"PBEsol": 119, "r²SCAN": 103, "RPBE": 74}, "elastic_constants_in_PBEsol_GPa": {"C11": 144, "C12": 106, "C44": 53}}, "structure_in_PBEsol": {"point_group_within_0.04_Å": "m-3m", "in_words": "One Mg has 12 Ag at 2.87 Å, and lies on a site of Ag, which in the perfect crystal has 12 neighbours at a mean 2.87 Å.", "nearest_atoms_Å": ["Mg 0.00 0.00 0.00", "Ag 0.00 -2.03 2.03", "Ag -2.03 2.03 0.00", "Ag -2.03 0.00 2.03", "Ag 0.00 2.03 2.03", "Ag 2.03 -2.03 0.00", "Ag -2.03 0.00 -2.03", "Ag 0.00 2.03 -2.03", "Ag 2.03 2.03 0.00", "Ag 2.03 0.00 -2.03", "Ag -2.03 -2.03 0.00", "Ag 2.03 0.00 2.03", "Ag 0.00 -2.03 -2.03"]}, "Bader_charges_and_volumes_in_PBEsol": "Mg +1.53 e and 6.3 Å³", "elastic_dipole_eV": {"PBEsol": [0.9, 0.9, 0.9, 0.0, 0.0, 0.0], "r²SCAN": [0.4, 0.4, 0.4, 0.0, 0.0, 0.0], "RPBE": [0.2, 0.2, 0.2, 0.0, 0.0, 0.0]}, "relaxation_volume_Å3": {"PBEsol": 1.2, "r²SCAN": 0.6, "RPBE": 0.4}, "slopes_of_the_formation_energy": {"meV_per_%_of_biaxial_strain": {"(1 1 1)": {"PBEsol": -10, "r²SCAN": -4, "RPBE": -2}}, "meV_per_%_of_strain_under_uniaxial_stress": {"[1 0 0]": {"PBEsol": -1, "r²SCAN": -1, "RPBE": 0}}}, "agreement_of_the_methods": "Each of the defect's volumes and slopes has 3 methods. Of the 2 that aren't close to zero, they agree on every sign, and their range is a median 76% of the largest size.", "series_in_PBEsol": {"hydrostatic_pressure": {"volume_change_%": [-1.5, 0.0, 1.5], "pressure_GPa": [1.87, 0.0, -1.7], "defect": {"change_in_formation_energy_meV": [13, 0, -14], "mean_distance_from_Mg_to_its_12_nearest_Ag_Å": [2.854, 2.868, 2.883]}}, "biaxial_strain_on_(1 1 1)": {"strain_%": [-2.0, -1.0, 0.0, 1.0, 2.0], "stress_GPa": [-4.72, -2.18, 0.0, 1.84, 3.35], "volume_change_per_unit_strain": 1.12, "defect": {"change_in_formation_energy_meV": [9, 8, 0, -12, -27], "mean_distance_from_Mg_to_its_12_nearest_Ag_Å": [2.846, 2.857, 2.868, 2.88, 2.892]}}, "uniaxial_stress_along_[1 0 0]": {"strain_%": [-1.0, 0.0, 1.0], "stress_GPa": [-0.51, 0.0, 0.56], "volume_change_per_unit_strain": 0.15, "defect": {"change_in_formation_energy_meV": [1, 0, -2], "mean_distance_from_Mg_to_its_12_nearest_Ag_Å": [2.866, 2.868, 2.869]}}}, "run_times": ["PBEsol relaxation, in the DFT code (108 atoms): 45 s on 16 vCPUs (AMD EPYC).", "PBEsol relaxation and search for lower states of the perfect supercell, in the DFT code (108 atoms): 148 s on 16 vCPUs (AMD EPYC).", "PBEsol relaxation and search for lower states, in the DFT code (108 atoms): 174 s on 16 vCPUs (AMD EPYC).", "PBEsol relaxations and searches for lower states under strain of the perfect supercell, in the DFT code, 2 runs (108 atoms): 435 to 941 s each on 16 vCPUs (AMD EPYC).", "PBEsol relaxations and searches for lower states under strain, in the DFT code, 2 runs (108 atoms): 921 to 1,685 s each on 16 vCPUs (AMD EPYC 9755, Intel Xeon).", "PBEsol relaxations and searches for lower states under strain of the perfect supercell, in the DFT code, in which at least one calculation stopped for want of memory (108 atoms): 2,046 s on 16 vCPUs (AMD EPYC).", "PBEsol relaxations and searches for lower states under strain of the perfect supercell, in the DFT code (108 atoms): 1,536 s on 32 vCPUs (Intel Xeon).", "PBEsol relaxations and searches for lower states under strain, in the DFT code, in which at least one calculation stopped for want of memory (108 atoms): 592 s on 16 vCPUs (AMD EPYC).", "PBEsol relaxations and searches for lower states under strain, in the DFT code (108 atoms): 2,245 s on 32 vCPUs (Intel Xeon).", "r²SCAN relaxation and search for lower states of the perfect supercell, in the DFT code (108 atoms): 431 s on 16 vCPUs (AMD EPYC).", "r²SCAN relaxation and search for lower states, in the DFT code (108 atoms): 497 s on 16 vCPUs (Intel Xeon 6975P-C).", "RPBE relaxation and search for lower states of the perfect supercell, in the DFT code (108 atoms): 187 s on 16 vCPUs (AMD EPYC).", "RPBE relaxation and search for lower states, in the DFT code (108 atoms): 226 s on 16 vCPUs (Intel Xeon 6975P-C)."]}